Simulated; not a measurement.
{"formula": "Cd2MnNpO6", "space_group": "R-3", "property": "relaxed structure and formation energy", "method": {"name": "r²SCAN+U (U = 1.7 eV on Mn)", "program": "dft", "known_error": "On oxides and halides with a U in our tests, it missed measured formation enthalpies by 0.03 eV per atom and volumes by 1% on average."}, "notes": ["A learned potential took the relaxation's first steps, and DFT finished it. No distortion of lower symmetry was looked for, except any that an order of spins or orbitals brings, so the crystal may be unstable against one.", "The values with spin–orbit coupling rest on a further run, with no atom moved and the spins started along c. All the others leave it out. With Pa to Cm we haven't tested the coupling's effect on the formation energy against measurement, and it can differ much between functionals and between programs.", "The hull is built from a list of measured and predicted phases of these elements, in the same method. Most of those were relaxed by a learned potential and then loosely by DFT, which in a few left the potential's cell as it was.", "The energies of the metals with a U, and of O₂, F₂ and Cl₂, each have a shift that is fitted to measured formation enthalpies.", "The formation energy is relative to hcp Cd, Mn's fitted energy, α-Np and O₂'s fitted energy.", "Our list of phases has no other structure of this formula, so none was compared.", "A partly filled 5f shell has several states in r²SCAN, and a calculation can end in one that is up to 0.1 eV per atom above the lowest, with another gap and another ranking of the magnetic orders.", "The moments on neptunium are the spins alone, without the orbital moment, which opposes the spin and is usually as large or larger. The real moments on neptunium, and their order, may be quite different, or they may vanish.", "Neptunium has no stable isotope, so this crystal is radioactive.", "r²SCAN+U can choose the wrong magnetic order, or give one to a crystal that really has none."], "values": {"formation_energy_eV_per_atom": -2.228, "energy_above_hull_meV_per_atom": 29, "band_gap_eV": 1.01, "gap_is_direct": false, "least_direct_gap_eV": 1.24, "density_g_per_cm3": 7.78, "volume_Å3_per_atom": 13.09, "magnetic_order": "ferromagnetic", "kind_of_order_is_decided_in_this_method": true, "net_moment_μB_per_formula_unit": 6.0, "formation_energy_with_spin_orbit_eV_per_atom": -2.253, "band_gap_with_spin_orbit_eV": 0.99, "dimensions_of_bonding": 3, "is_polar": false, "nearest_neighbours_Å": {"Np–O": 2.09, "Mn–O": 2.14, "Cd–O": 2.19}, "neighbours": {"Cd": "6 O (3 at 2.19 and 3 at 2.63 Å)", "Mn": "6 O at 2.14 Å [MnO₆ octahedron, angles 87 to 93°]", "Np": "6 O at 2.09 Å [NpO₆ octahedron]", "O": "1 Np at 2.09 Å, 1 Mn at 2.14 Å and 2 Cd at 2.19 and 2.63 Å"}, "shortest_distances_of_other_pairs_Å": {"Cd–Np": 3.28, "Cd–Mn": 3.35, "Cd–Cd": 3.67}, "lowest_mixture_of_other_formulas": [{"formula": "Cd3NpO6", "space_group": "P2_1/c", "share_of_atoms": 0.5, "formation_energy_eV_per_atom": -2.082, "structure_is_by_analogy": true}, {"formula": "CdMn2O4", "space_group": "I4_1/amd", "share_of_atoms": 0.35, "formation_energy_eV_per_atom": -1.851, "structure_is_from": "the Materials Project"}, {"formula": "NpO2", "space_group": "Fm-3m", "share_of_atoms": 0.15, "formation_energy_eV_per_atom": -3.787, "structure_is_from": "the Materials Project"}], "energy_above_that_mixture_meV_per_atom": 29}, "structure": {"cell": {"a": 5.6, "c": 14.459}, "sites": [["Cd", "6c", 0, 0, 0.2734], ["Mn", "3a", 0, 0, 0], ["Np", "3b", 0, 0, 0.5], ["O", "18f", 0.0139, 0.3948, 0.2529]], "relaxed_in": "r²SCAN+U (U = 1.7 eV on Mn)", "before_relaxation": {"source": "a calculated one from the Alexandria database", "space_group": "R-3", "cell": {"a": 5.676, "c": 14.643}, "sites": [["Cd", "6c", 0, 0, 0.2741], ["Mn", "3a", 0, 0, 0], ["Np", "3b", 0, 0, 0.5], ["O", "18f", 0.0169, 0.3956, 0.252]]}}, "notes_on_the_results": {"notes": ["Through its 6 O, Cd shares a face with 1 Np, edges with 3 Cd and 3 Mn, and corners with 3 Np. Through its 6 O, Mn shares edges with 6 Cd, and corners with 6 Np. Through its 6 O, Np shares faces with 2 Cd, and corners with 6 Cd and 6 Mn.", "Occupations of the d shells' natural orbitals, out of 1 for each spin, with U = 1.7 eV on Mn: Mn, majority 0.99 × 3, 0.94 × 2 and minority 0.11 × 2, 0.03 × 3.", "The band gap is indirect, from the zone-boundary point k = (0, 0.5, 1) to the zone-boundary point k = (0, 0, 1.5). Both edges of the gap belong to the majority spin. The least direct gap within one spin lies at the zone-boundary point k = (0, 0.5, 1). r²SCAN puts the filled 5f levels of neptunium too high and the empty ones too low, so the real gap may be much wider than r²SCAN's, as it was by 1.5 to 2 eV in our tests of three dioxides. Here k is in the reciprocal axes of the conventional cell."]}, "run_times": {"relaxation_and_ground_state": ["The learned potential PET-OMat, first guess at the structure, which DFT may not use (10 atoms): 8 s on 4 vCPUs (AMD EPYC).", "r²SCAN+U single point, 4 runs (spin-polarised): from 17 s (10 atoms, 4×4×4 k-mesh, light settings) to 36 s (20 atoms, 32 k-points, light settings) on 4 vCPUs (Intel Xeon), summing to 95 s.", "r²SCAN+U single point, 9 runs (spin-polarised): from 7 s (20 atoms, 32 k-points, light settings) to 2.7 min (40 atoms, 84 k-points) on 16 vCPUs, summing to 7.2 min.", "r²SCAN+U relaxation (10 atoms, 4×4×4 k-mesh, spin-polarised, 7 steps): 94 s on 4 vCPUs (Intel Xeon).", "r²SCAN+U relaxation, 2 runs (spin-polarised): 1.9 min (20 atoms, 36 k-points, 8 steps) and 8.4 min (40 atoms, 24 k-points, 6 steps) on 16 vCPUs (Intel Xeon).", "r²SCAN+U single point with band energies, 3 runs (10 atoms, 7×7×7 k-mesh, spin-polarised): from 11 s (bands at 92 k-points) to 19 s (bands at 35 k-points) on 16 vCPUs, summing to 42 s.", "r²SCAN+U single point with band energies (10 atoms, 4×4×4 k-mesh, bands at 17 k-points, spin-polarised): 28 s on 4 vCPUs (Intel Xeon).", "r²SCAN+U+SOC single point with band energies (10 atoms, 4×4×4 k-mesh, bands at 17 k-points): 22 s on 16 vCPUs (AMD EPYC).", "Together these used 5.2 vCPU-hours."]}}